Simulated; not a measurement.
{"formula": "FeWO4", "space_group": "P2/c", "property": "the band gap as a Kohn–Sham gap plus an explicit derivative discontinuity", "method": {"name": "the GLLB-SC potential, starting from the crystal as relaxed in r²SCAN+U (U = 2.5 eV on Fe and 3 eV on W)", "program": "GPAW 26.7.0", "in_general": "Kuisma and colleagues' potential (2010) models exact exchange, and jumps when an electron is added. It runs self-consistently on the ground state's structure, in any antiferromagnetic order, without spin–orbit coupling. Against measured gaps (Tran and Blaha's list, 2017), at measured cells, ours err by 0.35 eV without bias for 29 common s–p semiconductors. They average 0.8 eV too high for 19 wide-gap insulators, and 0.9 too low for four copper(I) compounds. GPAW gives the levels and the discontinuity, and our own scripts find the band edges. Any check in JDFTx uses pseudopotentials from an atomic solver of our own, since it can't read GPAW's files."}, "structure": {"cell": {"a": 4.763, "b": 5.686, "c": 4.995, "beta": 90.16}, "sites": [["Fe", "2e", 0, 0.1719, 0.25], ["W", "2f", 0.5, 0.68, 0.25], ["O", "4g", 0.2456, 0.1247, 0.6069], ["O", "4g", 0.2888, 0.3911, 0.0652]], "relaxed_in": "r²SCAN+U (U = 2.5 eV on Fe and 3 eV on W)", "starting_structure": "a measured one from the Crystallography Open Database"}, "values": {"band_gap_in_GLLB-SC_in_eV": null, "excess_of_the_least_direct_gap_over_the_band_gap_in_GLLB-SC_in_eV": null}, "notes_on_the_results": {"notes": ["Band gap in GLLB-SC, by GPAW, on the structure and in the magnetic order that r²SCAN+U gave: not settled, since the electrons did not reach self-consistency."]}, "run_times": {"this_calculation": ["GPAW, GLLB-SC ground state and band-edge search, with its SCF unconverged (24 atoms, 36 k-points, spin-polarised): 45 min on 16 vCPUs (AMD EPYC)."]}}